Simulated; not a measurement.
{"formula": "Sc4RhGa12", "space_group": "Im-3m", "property": "phonon-limited electrical resistivity", "method": {"name": "Harmonic phonons and their coupling to the electrons by linear response in r²SCAN, without spin–orbit coupling, and then the Boltzmann equation, whose result our own script scales to the converged plasma energy", "program": "dft", "known_error": "In our tests it gave 0.35 to 1.6 times the measured resistivities of 37 compounds, and typically 0.85 times."}, "notes": ["The mesh of phonons stands for a supercell 14 Å wide. The electrons' smearing of 0.4 eV, with which the phonons were calculated, can hide a weak charge-density wave. For the sums over the Fermi surface, the phonons and their coupling were interpolated onto a much denser mesh.", "The wire is a square one along an edge of the cubic cell, whose walls scatter every electron diffusely. Wires in other directions may differ: in our two tests on cubic metals, they gave up to 7% more in NiAl, and about twice as much in ReO₃.", "The mean free path isn't scaled to the converged plasma energy, and its convergence with the mesh for the Fermi surface wasn't checked. With an eighth of the points on the mesh for the Fermi surface, the resistivity comes out within 1%, and the wire's differs by under 1%. The full mesh's density of states is within 3% of the converged one. The phonons' own mesh wasn't refined.", "In our tests on 20 superconductors, λ in r²SCAN was typically 1.5 times the value inferred from experiment."], "caution": "Some of these results are doubtful; see the notes after them.", "structure": {"cell": {"a": 8.313}, "sites": [["Sc", "8c", 0.25, 0.25, 0.25], ["Rh", "2a", 0, 0, 0], ["Ga", "12d", 0.25, 0, 0.5], ["Ga", "12e", 0.2924, 0, 0]], "relaxed_in": "r²SCAN", "starting_structure": "a calculated one from the Alexandria database"}, "values": {"resistivity_300K_microohm_cm": 23, "resistivity_rise_300K_percent_per_K": 0.36, "resistivity_77K_microohm_cm": 3.6, "resistivity_of_8nm_wire_along_best_of_three_axes_300K_microohm_cm": 50, "current_weighted_mean_free_path_300K_nm": 9.6, "drude_lifetime_300K_fs": 13, "electronic_thermal_conductivity_by_wiedemann_franz_300K_W_per_m_K": 32, "plasma_energy_eV": 4.0, "root_mean_square_fermi_speed_1e6_m_per_s": 0.65, "states_of_both_spins_at_fermi_level_per_eV_per_atom": 0.25, "electron_phonon_coupling_lambda": 0.33, "transport_electron_phonon_coupling": 0.33, "phonon_energy_below_which_half_of_the_transport_coupling_lies_meV": 17, "phonon_energy_below_which_half_of_the_resistivity_at_77K_lies_meV": 15}, "ground_state": {"method": "r²SCAN", "program": "dft", "energy_above_hull_meV_per_atom": 7, "magnetic_order": "none"}, "notes_on_the_results": {"notes": ["The density of states is averaged over much less than 0.1 eV, and a mean over that range differs from it.", "In μΩ cm, the resistivity is 1207 times the transport coupling, λ_tr, over the square of the plasma energy in eV, times 0.96 for how fully 300 K excites the phonons, and times 0.98 for the rest: the current favours the states that scatter least, and the bands change within kT of the Fermi level. The rise with temperature and the value at 77 K are by Ziman's formula, which at 77 K lay 10 to 80% above the full Boltzmann equation in our tests."]}, "run_times": {"this_property": ["r²SCAN single point, 2 runs (17 atoms): 10 s (32 k-points) and 20 s (7×7×7 k-mesh) on 4 vCPUs (Intel Xeon).", "r²SCAN relaxation (17 atoms, 6×6×6 k-mesh, 4 steps): 8 s on 16 vCPUs (Intel Xeon).", "r²SCAN DFPT electron–phonon coupling with its ground state, Boltzmann resistivity and Eliashberg equations (17 atoms, 4×4×4 k-mesh, 2×2×2 q-mesh, 12×12×12 fine k- and q-mesh): 23 min on 60 vCPUs (Intel Xeon).", "Together these used 23 vCPU-hours."]}}